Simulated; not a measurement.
{"formula": "Zr4ZnGeC2", "space_group": "P-6m2", "property": "optical response and colour of a metal", "method": {"name": "r²SCAN", "program": "dft", "known_error": "In our tests on 21 metals, its reflectance near 633 nm missed the measured one by 4 percentage points in the median, but by 19 to 28 in copper, TiN and AuAl₂, and in an earlier test by 38 in VN."}, "notes": ["The spectrum is that of independent particles, without local fields or spin–orbit coupling. The free electrons' damping isn't calculated, but taken as 0.1 eV. The transitions between bands are smeared by 0.1 eV, and their lifetimes, which would smooth peaks and dips, are left out.", "A reflectance is a flat surface's at normal incidence, and the colour is that of its mirror reflection in daylight. They and ε are means over polarisations. The film is free-standing and has that mean ε, and the sunlight is AM1.5G. The sphere is far smaller than the wavelength, and a value for a range is a mean over photon energy. The dip is the lowest clear local minimum from 390 to 750 nm, and its place is only rough.", "The lowest plasmon is taken as the first energy at which ε₁ rises through zero with an ε₂ under 2, or under 5 if that zero is sharp. The strongest peak of energy loss can lie far higher. Over 8 eV ε₁ often grazes zero, so the plasmon can be many eV wide, and another zero could have counted. Its energy hasn't been tested against measurement."], "structure": {"cell": {"a": 3.332, "c": 14}, "sites": [["Zr", "2g", 0, 0, 0.3453], ["Zr", "2h", "1/3", "2/3", 0.1638], ["Zn", "1a", 0, 0, 0], ["Ge", "1d", "1/3", "2/3", 0.5], ["C", "2i", "2/3", "1/3", 0.2543]], "relaxed_in": "r²SCAN", "starting_structure": "a calculated one from the Open Quantum Materials Database"}, "values": {"unscreened_plasma_energy_of_free_electrons_eV": 3.45, "least_unscreened_plasma_energy_over_polarisations_eV": 1.31, "polarisation_of_plasmon_and_onset": "across c", "lowest_plasmon_eV": 17.07, "interband_onset_eV": null, "reflectance_percent": {"450 nm": 42, "550 nm": 48, "633 nm": 51, "650 nm": 50}, "permittivity_at_633_nm": {"ε1": -0.01, "ε2": 18}, "dip_in_reflectance": {"wavelength_nm": 420, "reflectance_percent": 39}, "interband_ε2": {"0.5 eV": 64, "0.75 eV": 46, "1 eV": 40, "1.25 eV": 23, "1.5 eV": 14, "2 eV": 17, "3 eV": 11, "5 eV": 7.8}, "plasmonic_quality_−ε1/ε2_at_633_nm": 0.0, "colour_CIELAB": {"L*": 75, "a*": 0, "b*": 6, "C*": 6}, "sunlight_absorbed_by_an_opaque_piece_percent": 46, "daylight_through_a_10_nm_film_percent": 31, "width_of_hyperbolic_range_eV": 0.0, "absorption_of_a_small_sphere_in_water_um2_per_um3": {"400 to 700 nm": 16, "700 to 1350 nm": 7.1}, "mean_interband_ε2_from_800_to_2500_nm": 36}, "ground_state": {"method": "r²SCAN", "program": "dft", "energy_above_hull_meV_per_atom": 123, "magnetic_order": "none"}, "notes_on_the_results": {"notes": ["The free electrons' plasma energy is 3.45 eV (4.1 across c and 1.3 along c). The plasmon is given for light polarised across c, where the crystal conducts best. That polarisation's ε₁ first rises through zero at 1.58 eV, but with an ε₂ of 14 that is too damped to count as a plasmon. The lowest zero that is sharp, or has little loss, is the plasmon at 17.07 eV.", "Up to 8 eV, the mean ε₂ of the transitions between bands has local peaks of 19 at 1.9 eV and 9.4 at 6.3 eV. For light polarised across c, the ε₂ of the transitions between bands is already over 1 at 0.3 eV, the lowest energy that is looked at, so no onset is given. A clear window, in which it stays under 1 just above the plasmon, is looked for only where the plasmon lies under 5 eV.", "At 633 nm, by axis, ε is −3.3 + 21i across c and 6.6 + 10i along c. Depending on the polarisation, it reflects 58% across c and 36% along c, a contrast of 22 points.", "Between 0.5 and 5 eV, a small sphere of it in water absorbs with its most prominent peak at 1.56 eV, where its cross-section for each volume is 12 μm² per μm³ and ε is 0.34 + 13i for the polarisation that absorbs most. By 5 eV that cross-section has risen further, to 56. The sphere's plasmon needs ε₁ near −3.5 and a small ε₂.", "From 3.84 eV to 5.54 eV, ε₁ is negative for one polarisation and positive for another, and that is the widest of several such stretches. But to count as hyperbolic it has to be larger in size than ε₂ in both, and no such range is 0.05 eV wide. Within that stretch it comes nearest at 4.65 eV, where ε is −1.7 + 8.5i across c and 1.8 + 8.8i along c."]}, "run_times": {"this_property": ["r²SCAN single point with independent-particle optics (8 atoms, 507 k-points, 103 bands, k·p interpolation between the k-points): 1.7 min on 4 vCPUs (Intel Xeon)."]}}